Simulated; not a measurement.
{"series": "on bare Cu(111): WCl₅ loses one Cl after another, the first as it arrives from the gas", "what_changes": "the number of ligands already lost", "about": "These values are gathered from the members' own records, and the series may have further members that aren't given here. A pair of members is compared in the methods that have both. The methods disagree on it if two put it in opposite orders, each by more than any stated margin, and it's otherwise too close to tell if one is within that margin. Signs are counted likewise. A percentage is null where the mean size is within the margin. Agreement between methods doesn't show that they're right.", "quantities": [{"quantity": "the barrier from the lowest earlier minimum on the surface to the saddle, in eV", "methods_and_checks": [{"for": ["0"], "about": "Plane-wave PAW DFT on slabs in the DFT code, with no zero-point terms. A learned potential proposed the structures, r²SCAN+rVV10 converged them, and any other method is a single point on those. This sort of step missed our check against measurements. Against 10 barriers from the gas to the dissociation of H₂, CH₄ and NH₃ on elemental metals, derived from experiments, r²SCAN+rVV10 was off by 0.34 eV on average (55% of their mean size), and too low in 9. Of 24 differences over 0.3 eV between those cases, r²SCAN+rVV10 had the right sign in 24, and was off by 0.26 eV (35%) on average. Most of the references are for a rigid face, where ours relaxes. That of H₂ on Ru is on the way in from the gas, where ours is a later saddle. No precursor was checked. RPBE has no dispersion term, so can put a state that dispersion binds, as it does a large adsorbed molecule, far too high. The methods' agreement is therefore also counted without it."}, {"for": ["1"], "about": "Plane-wave PAW DFT on slabs in the DFT code, with no zero-point terms. A learned potential proposed the structures, r²SCAN+rVV10 converged them, and any other method is a single point on those. This sort of step hasn't been checked against measurements. Where 17 of our saddles' energies from the gas were set against experiments, mostly for small molecules on silicon and metals, r²SCAN+rVV10 was off by 0.38 eV on average (70% of their mean size), and too low in 16. On the same structures the error was 0.30 eV (55%) in rev-vdW-DF2, 0.28 eV (51%) in RPBE. RPBE has no dispersion term, so can put a state that dispersion binds, as it does a large adsorbed molecule, far too high. The methods' agreement is therefore also counted without it."}], "members": [{"member": "0", "r²SCAN+rVV10": 0.22, "rev-vdW-DF2": 0.24, "RPBE": 0.21}, {"member": "1", "r²SCAN+rVV10": 0.35, "rev-vdW-DF2": 0.3, "RPBE": 0.13}], "agreement": {"margin": 0.03, "all methods but RPBE": {"on_each_member's_sign": {"agree": 2, "disagree": 0}, "on_each_pair's_order": {"agree": 1, "disagree": 0}}, "all methods": {"on_each_member's_sign": {"agree": 2, "disagree": 0}, "on_each_pair's_order": {"agree": 0, "disagree": 1}}, "rev-vdW-DF2 against r²SCAN+rVV10": {"on_each_member's_sign": {"agree": 2, "disagree": 0}, "on_each_pair's_order": {"agree": 1, "disagree": 0}, "mean_difference": -0.015, "mean_absolute_difference_as_percent_of_the_mean_size": 12.3, "mean_absolute_difference_in_changes_between_members_as_percent_of_their_mean_size": 53.8}, "RPBE against r²SCAN+rVV10": {"on_each_member's_sign": {"agree": 2, "disagree": 0}, "on_each_pair's_order": {"agree": 0, "disagree": 1}, "mean_difference": -0.115, "mean_absolute_difference_as_percent_of_the_mean_size": 40.4, "mean_absolute_difference_in_changes_between_members_as_percent_of_their_mean_size": 161.5}}}, {"quantity": "the largest rise on the whole way from the reactants to the products, any desorption included, in eV", "methods_and_checks": [{"for": ["0"], "about": "Plane-wave PAW DFT on slabs in the DFT code, with no zero-point terms. A learned potential proposed the structures, r²SCAN+rVV10 converged them, and any other method is a single point on those. This sort of step missed our check against measurements. Against 10 barriers from the gas to the dissociation of H₂, CH₄ and NH₃ on elemental metals, derived from experiments, r²SCAN+rVV10 was off by 0.34 eV on average (55% of their mean size), and too low in 9. Of 24 differences over 0.3 eV between those cases, r²SCAN+rVV10 had the right sign in 24, and was off by 0.26 eV (35%) on average. Most of the references are for a rigid face, where ours relaxes. That of H₂ on Ru is on the way in from the gas, where ours is a later saddle. No precursor was checked. RPBE has no dispersion term, so can put a state that dispersion binds, as it does a large adsorbed molecule, far too high. The methods' agreement is therefore also counted without it."}, {"for": ["1"], "about": "Plane-wave PAW DFT on slabs in the DFT code, with no zero-point terms. A learned potential proposed the structures, r²SCAN+rVV10 converged them, and any other method is a single point on those. This sort of step hasn't been checked against measurements. Where 17 of our saddles' energies from the gas were set against experiments, mostly for small molecules on silicon and metals, r²SCAN+rVV10 was off by 0.38 eV on average (70% of their mean size), and too low in 16. On the same structures the error was 0.30 eV (55%) in rev-vdW-DF2, 0.28 eV (51%) in RPBE. RPBE has no dispersion term, so can put a state that dispersion binds, as it does a large adsorbed molecule, far too high. The methods' agreement is therefore also counted without it."}], "members": [{"member": "0", "r²SCAN+rVV10": 0.22, "rev-vdW-DF2": 0.24, "RPBE": 0.21}, {"member": "1", "r²SCAN+rVV10": 0.35, "rev-vdW-DF2": 0.3, "RPBE": 0.13}], "agreement": {"margin": 0.03, "all methods but RPBE": {"on_each_member's_sign": {"agree": 2, "disagree": 0}, "on_each_pair's_order": {"agree": 1, "disagree": 0}}, "all methods": {"on_each_member's_sign": {"agree": 2, "disagree": 0}, "on_each_pair's_order": {"agree": 0, "disagree": 1}}, "rev-vdW-DF2 against r²SCAN+rVV10": {"on_each_member's_sign": {"agree": 2, "disagree": 0}, "on_each_pair's_order": {"agree": 1, "disagree": 0}, "mean_difference": -0.015, "mean_absolute_difference_as_percent_of_the_mean_size": 12.3, "mean_absolute_difference_in_changes_between_members_as_percent_of_their_mean_size": 53.8}, "RPBE against r²SCAN+rVV10": {"on_each_member's_sign": {"agree": 2, "disagree": 0}, "on_each_pair's_order": {"agree": 0, "disagree": 1}, "mean_difference": -0.115, "mean_absolute_difference_as_percent_of_the_mean_size": 40.4, "mean_absolute_difference_in_changes_between_members_as_percent_of_their_mean_size": 161.5}}}, {"quantity": "the reaction energy, in eV", "methods_and_checks": [{"for": ["0"], "about": "Plane-wave PAW DFT on slabs in the DFT code, with no zero-point terms. A learned potential proposed the structures, r²SCAN+rVV10 converged them, and any other method is a single point on those. This sort of step missed our check against measurements. Against 10 barriers from the gas to the dissociation of H₂, CH₄ and NH₃ on elemental metals, derived from experiments, r²SCAN+rVV10 was off by 0.34 eV on average (55% of their mean size), and too low in 9. Of 24 differences over 0.3 eV between those cases, r²SCAN+rVV10 had the right sign in 24, and was off by 0.26 eV (35%) on average. Most of the references are for a rigid face, where ours relaxes. That of H₂ on Ru is on the way in from the gas, where ours is a later saddle. No precursor was checked. RPBE has no dispersion term, so can put a state that dispersion binds, as it does a large adsorbed molecule, far too high. The methods' agreement is therefore also counted without it."}, {"for": ["1"], "about": "Plane-wave PAW DFT on slabs in the DFT code, with no zero-point terms. A learned potential proposed the structures, r²SCAN+rVV10 converged them, and any other method is a single point on those. This sort of step hasn't been checked against measurements. Where 17 of our saddles' energies from the gas were set against experiments, mostly for small molecules on silicon and metals, r²SCAN+rVV10 was off by 0.38 eV on average (70% of their mean size), and too low in 16. On the same structures the error was 0.30 eV (55%) in rev-vdW-DF2, 0.28 eV (51%) in RPBE. RPBE has no dispersion term, so can put a state that dispersion binds, as it does a large adsorbed molecule, far too high. The methods' agreement is therefore also counted without it."}], "members": [{"member": "0", "r²SCAN+rVV10": -3.12, "rev-vdW-DF2": -2.21, "RPBE": -0.13}, {"member": "1", "r²SCAN+rVV10": 0.28, "rev-vdW-DF2": 0.2, "RPBE": 0.0}], "agreement": {"margin": 0.03, "all methods but RPBE": {"on_each_member's_sign": {"agree": 2, "disagree": 0}, "on_each_pair's_order": {"agree": 1, "disagree": 0}}, "all methods": {"on_each_member's_sign": {"agree": 1, "disagree": 0, "too_close_to_tell": 1}, "on_each_pair's_order": {"agree": 1, "disagree": 0}}, "rev-vdW-DF2 against r²SCAN+rVV10": {"on_each_member's_sign": {"agree": 2, "disagree": 0}, "on_each_pair's_order": {"agree": 1, "disagree": 0}, "mean_difference": 0.415, "mean_absolute_difference_as_percent_of_the_mean_size": 29.1, "mean_absolute_difference_in_changes_between_members_as_percent_of_their_mean_size": 29.1}, "RPBE against r²SCAN+rVV10": {"on_each_member's_sign": {"agree": 1, "disagree": 0, "too_close_to_tell": 1}, "on_each_pair's_order": {"agree": 1, "disagree": 0}, "mean_difference": 1.35, "mean_absolute_difference_as_percent_of_the_mean_size": 96.2, "mean_absolute_difference_in_changes_between_members_as_percent_of_their_mean_size": 96.2}}}]}